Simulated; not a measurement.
{"material": "amorphous SiO₂/largely crystalline HfO₂ with an oxide layer of 75% Sr and 25% Y", "family": "dipole layers between amorphous silica and largely crystalline hafnia", "design": {"dopant": "Y", "codopant": "Sr", "share": 75}, "added_cations_1e14_per_cm2": {"Sr": 5.44, "Y": 1.81}, "method": "Learned potentials made this structure. NEP89 quenched the two films, and PET-MAD relaxed them, and then, with every mass set to 25 u, melted the middle of the stack at 5000 K, held it at 3200 K for 4.5 ps, cooled it to 1400 K in 9 ps and then to 100 K, and relaxed it. r²SCAN at 500 eV (PAW, Γ point, dipole correction) then relaxed it for up to 12 steps, towards 0.12 eV/Å. Atoms tagged 0 stayed where the potentials put them, and those tagged 2 moved as one body. The undoped stacks' and crystalline oxides' values were calculated beforehand in the DFT code, with the same PAW files. A threshold shift is the vacuum step of a blank, which is the same stack with a layer of HfO₂, less this stack's.", "check_against_measurements": "This method missed its check: for six elements, differences between mean shifts were 0.32 V off, where 0.25 was allowed and predicting no change gives 0.44. That supports a large change's direction, and not its size. The other quantities are unchecked. Measured with Sr alone, in other stacks: the most negative of five caps of unknown dose (Kirsch et al., Applied Physics Letters, 2008), whose shifts were 0.25 to 0.6 V in size (Sivasubramani et al., VLSI Symposium 2007). Measured with Y alone, in other stacks: −0.14 V for 0.1 nm of its oxide, and −0.22 V for 0.7 nm (Zheng et al., IEEE Transactions on Electron Devices, 2022).", "limits": "There is no silicon channel, gate metal or fixed charge, and the layer was put at the interface by hand. The potentials have no explicit long-range electrostatics. PET-MAD's energies favour large dipoles more than r²SCAN's do, so it probably exaggerates differences between layers. The slab's free faces can set its gap. The melt's height is fixed by an assumed volume for each oxide, which the added thickness mostly repeats.", "note": "This is one small glass. Its step scatters from glass to glass by 0.6 to 1.2 V, depending on the layer, so only the mean of many is a prediction. A state's shares are as the DFT code divides it among the atoms, and another division would give other shares.", "zero_of_the_shifts": "The blank only adds HfO₂ to HfO₂, which should shift nothing, yet its vacuum step lies 0.26 ± 0.05 V from that of the stack with no layer, for an unknown cause. So the zero of these shifts is unsure by about that much, and those from the blank were mostly more negative than the measured ones.", "threshold_shift_of_all_cells_V": {"mean": -1.021, "standard_error": 0.069, "cells": 126, "mean_from_the_stack_with_no_layer": -0.76}, "r2SCAN": {"vacuum_step_hafnia_less_silica_eV": -1.117, "slab_gap_eV": 4.221, "highest_filled_state_shares": {"O": 0.95, "Si": 0.0, "Hf": 0.05, "Y": 0.0, "Sr": 0.0}, "lowest_empty_state_shares": {"O": 0.4, "Si": 0.0, "Hf": 0.59, "Y": 0.0, "Sr": 0.01}, "threshold_shift_V": -0.271, "largest_force_left_eV_per_angstrom": 0.171, "dopants": {"Sr": {"effective_coordination_number": 5.9, "oxygen_bond_angstrom": 2.556, "share_of_its_oxygens_on_Si": 0.47, "share_of_its_oxygens_on_Hf": 0.59}, "Y": {"effective_coordination_number": 5.38, "oxygen_bond_angstrom": 2.269, "share_of_its_oxygens_on_Si": 0.3, "share_of_its_oxygens_on_Hf": 0.7}}, "Si_O_Si_bridges": 44, "oxygens_on_one_Si": 9, "O_O_bonds": 0}, "structure_from_the_learned_potentials": {"cell_angstrom": [10.5, 10.5, 29.0], "elements": "O O O Si O O Si Si O O O O O O Si O O Si Si O O O Si O O Si Si Si Si O O O Si Si O O O O O O O O O Si O Si O O O O O O Si Si Si O Si O Si O Si O O Si O Si Si O O O O O O O Hf O O O Hf O O O Hf O O O O Hf Hf Hf O Hf Hf Hf O Hf Hf O Hf O Hf Hf O O O Hf Hf O O O O O Hf O O O Hf O O O Hf Hf O Hf O Hf Hf O O O O O O O O O Hf O O O O O O O O Y O O O Sr Sr O O Sr O Sr O Sr Sr Y O", "tags": "00101011101100111000011000001111010101111000110011001100011111110000110021212221121112122211212111211121221221111212221222212111111222112222121211111111111111111", "positions_angstrom": [[1.993, 1.491, 8.86], [4.124, 2.274, 7.463], [2.735, 8.016, 12.129], [9.264, 4.665, 5.938], [8.536, 8.952, 10.104], [5.684, 2.677, 5.431], [4.614, 10.141, 9.54], [4.086, 4.373, 11.027], [8.184, 0.998, 10.23], [8.797, 4.752, 7.493], [6.978, 7.568, 12.325], [0.314, 5.746, 9.66], [2.145, 7.383, 7.923], [10.11, 0.345, 8.615], [6.795, 5.756, 10.314], [0.988, 6.258, 13.11], [3.465, 3.768, 9.635], [0.971, 0.713, 7.852], [4.201, 2.12, 5.857], [4.209, 0.537, 5.495], [8.827, 8.846, 5.948], [6.432, 1.774, 12.02], [8.678, 10.313, 9.225], [0.707, 1.694, 6.569], [6.186, 9.282, 5.927], [2.077, 8.446, 6.69], [9.853, 7.606, 6.258], [4.667, 9.713, 6.316], [4.854, 1.551, 11.62], [4.172, 3.035, 11.945], [8.283, 5.498, 11.021], [6.69, 4.755, 9.027], [0.854, 7.152, 8.887], [9.701, 4.832, 10.444], [7.365, 2.613, 7.562], [5.564, 5.071, 11.183], [4.688, 10.034, 7.904], [3.183, 9.561, 10.055], [9.485, 4.908, 14.259], [1.002, 8.178, 10.121], [1.201, 10.113, 11.966], [10.065, 7.369, 7.884], [2.804, 2.816, 5.284], [7.881, 3.848, 8.48], [4.68, 1.232, 10.014], [7.86, 0.909, 11.835], [1.689, 9.894, 7.295], [1.978, 3.761, 7.561], [10.407, 4.217, 11.786], [6.657, 7.283, 9.964], [3.549, 8.567, 6.015], [7.71, 10.076, 7.951], [2.001, 9.06, 11.062], [0.297, 4.768, 13.32], [2.926, 2.761, 8.43], [8.186, 3.61, 5.265], [1.425, 3.113, 6.176], [5.823, 9.516, 10.419], [7.011, 7.499, 13.929], [8.358, 7.859, 14.761], [7.119, 8.621, 10.975], [8.918, 1.586, 12.833], [3.945, 0.601, 12.478], [2.555, 6.541, 12.784], [9.304, 6.249, 5.522], [7.235, 2.443, 5.94], [7.643, 9.903, 6.341], [7.726, 0.898, 5.649], [9.042, 3.571, 9.624], [3.053, 5.404, 11.72], [0.268, 4.088, 5.605], [0.856, 7.983, 5.706], [8.274, 4.806, 23.682], [8.442, 0.151, 15.823], [1.73, 3.053, 23.306], [1.676, 9.428, 15.485], [8.272, 1.306, 23.678], [0.258, 10.054, 21.921], [9.645, 8.303, 22.208], [4.487, 1.115, 19.997], [6.931, 9.58, 18.926], [0.256, 3.055, 21.919], [3.354, 9.848, 19.487], [9.905, 1.348, 20.072], [6.973, 2.779, 15.553], [2.981, 10.061, 21.723], [4.441, 8.202, 20.004], [1.73, 10.054, 23.308], [1.731, 6.552, 23.302], [6.981, 6.553, 23.31], [3.398, 6.656, 14.171], [3.305, 2.889, 19.336], [4.397, 8.306, 22.205], [0.221, 10.083, 19.527], [3.025, 8.306, 23.674], [7.778, 7.814, 19.485], [4.683, 6.505, 18.92], [5.873, 0.602, 17.054], [6.977, 3.053, 23.307], [9.643, 8.397, 20.08], [6.402, 1.12, 18.839], [1.968, 0.737, 16.724], [0.582, 1.304, 23.734], [2.924, 6.696, 17.76], [3.025, 4.803, 23.673], [9.644, 1.304, 22.207], [8.692, 2.028, 16.348], [5.833, 8.307, 23.735], [5.506, 3.052, 21.917], [0.466, 6.676, 16.657], [8.289, 7.599, 17.616], [0.32, 9.808, 17.602], [4.923, 2.4, 16.326], [2.983, 6.555, 21.719], [1.944, 0.847, 19.114], [5.509, 6.555, 21.92], [4.392, 1.303, 22.207], [0.584, 4.806, 23.732], [5.477, 7.005, 17.082], [8.232, 10.054, 21.724], [6.98, 10.054, 23.307], [9.642, 4.804, 22.207], [8.275, 8.304, 23.68], [4.894, 6.164, 15.429], [0.584, 8.301, 23.733], [1.637, 8.226, 17.144], [9.918, 3.25, 19.145], [3.014, 2.508, 17.376], [1.386, 3.659, 19.029], [9.669, 4.883, 20.093], [9.516, 3.973, 17.24], [8.231, 6.554, 21.724], [0.259, 6.553, 21.913], [5.832, 4.804, 23.732], [6.568, 6.307, 19.412], [3.549, 1.165, 15.42], [4.396, 4.804, 22.203], [5.831, 1.303, 23.733], [2.978, 3.049, 21.72], [3.023, 1.305, 23.683], [3.954, 4.784, 19.839], [8.228, 3.057, 21.723], [1.722, 8.629, 19.443], [5.511, 10.055, 21.914], [5.807, 8.311, 14.707], [7.058, 9.146, 16.549], [4.427, 4.311, 15.776], [0.331, 1.79, 16.195], [1.364, 3.736, 13.898], [9.839, 9.795, 13.947], [1.713, 1.961, 12.275], [8.155, 1.951, 18.283], [5.302, 2.804, 18.319], [7.466, 3.767, 13.297], [6.618, 5.925, 14.383], [1.556, 4.212, 16.321], [3.275, 9.649, 17.525], [1.358, 6.109, 19.76], [3.719, 9.517, 14.135], [9.023, 6.034, 16.216], [7.615, 9.852, 12.219]]}, "structure_after_r2SCAN": {"cell_angstrom": [10.5, 10.5, 29.0], "elements": "O O O Si O O Si Si O O O O O O Si O O Si Si O O O Si O O Si Si Si Si O O O Si Si O O O O O O O O O Si O Si O O O O O O Si Si Si O Si O Si O Si O O Si O Si Si O O O O O O O Hf O O O Hf O O O Hf O O O O Hf Hf Hf O Hf Hf Hf O Hf Hf O Hf O Hf Hf O O O Hf Hf O O O O O Hf O O O Hf O O O Hf Hf O Hf O Hf Hf O O O O O O O O O Hf O O O O O O O O Y O O O Sr Sr O O Sr O Sr O Sr Sr Y O", "tags": "00101011101100111000011000001111010101111000110011001100011111110000110021212221121112122211212111211121221221111212221222212111111222112222121211111111111111111", "positions_angstrom": [[1.993, 1.491, 8.86], [4.124, 2.274, 7.463], [2.776, 7.892, 11.923], [9.264, 4.665, 5.938], [8.548, 8.894, 10.051], [5.684, 2.677, 5.431], [4.627, 10.139, 9.516], [4.103, 4.325, 10.992], [8.33, 0.924, 10.35], [8.797, 4.752, 7.493], [6.955, 7.423, 12.13], [0.346, 5.734, 9.63], [2.145, 7.383, 7.923], [10.11, 0.345, 8.615], [6.768, 5.786, 10.228], [0.881, 6.284, 12.908], [3.516, 3.742, 9.601], [0.971, 0.713, 7.852], [4.201, 2.12, 5.857], [4.209, 0.537, 5.495], [8.827, 8.846, 5.948], [6.494, 1.683, 11.956], [8.7, 10.292, 9.228], [0.707, 1.694, 6.569], [6.186, 9.282, 5.927], [2.077, 8.446, 6.69], [9.853, 7.606, 6.258], [4.667, 9.713, 6.316], [4.929, 1.516, 11.52], [4.285, 2.996, 11.918], [8.286, 5.533, 10.888], [6.663, 4.732, 8.986], [0.854, 7.152, 8.887], [9.699, 4.822, 10.362], [7.365, 2.613, 7.562], [5.544, 5.103, 11.118], [4.688, 10.034, 7.904], [3.181, 9.576, 9.994], [9.431, 4.812, 14.067], [0.95, 8.221, 10.077], [1.264, 10.024, 11.988], [10.065, 7.369, 7.884], [2.804, 2.816, 5.284], [7.881, 3.848, 8.48], [4.76, 1.237, 9.92], [7.896, 0.776, 11.927], [1.689, 9.894, 7.295], [1.978, 3.761, 7.561], [10.35, 4.166, 11.688], [6.625, 7.288, 9.774], [3.549, 8.567, 6.015], [7.71, 10.076, 7.951], [2.02, 9.038, 10.987], [0.261, 4.759, 13.162], [2.926, 2.761, 8.43], [8.186, 3.61, 5.265], [1.425, 3.113, 6.176], [5.822, 9.49, 10.394], [6.94, 7.161, 13.718], [8.3, 7.449, 14.56], [7.115, 8.555, 10.868], [8.841, 1.432, 13.072], [4.079, 0.483, 12.323], [2.48, 6.463, 12.631], [9.304, 6.249, 5.522], [7.235, 2.443, 5.94], [7.643, 9.903, 6.341], [7.726, 0.898, 5.649], [9.029, 3.534, 9.596], [2.992, 5.293, 11.638], [0.268, 4.088, 5.605], [0.856, 7.983, 5.706], [8.348, 4.271, 23.169], [8.494, -0.241, 15.48], [1.804, 2.518, 22.793], [1.739, 9.004, 15.01], [8.346, 0.772, 23.165], [0.332, 9.519, 21.408], [9.719, 7.768, 21.694], [4.589, 0.657, 19.49], [6.912, 9.281, 18.514], [0.33, 2.52, 21.406], [3.534, 9.384, 18.95], [9.951, 0.805, 19.532], [6.927, 2.437, 15.112], [3.055, 9.526, 21.21], [4.559, 7.7, 19.488], [1.805, 9.519, 22.795], [1.805, 6.018, 22.789], [7.055, 6.019, 22.797], [3.283, 6.547, 14.028], [3.371, 2.413, 18.912], [4.471, 7.771, 21.692], [0.37, 9.59, 19.034], [3.099, 7.771, 23.161], [7.814, 7.564, 19.15], [4.926, 5.99, 18.494], [5.859, 0.248, 16.558], [7.051, 2.518, 22.794], [9.778, 7.9, 19.591], [6.503, 0.823, 18.286], [1.983, 0.338, 16.268], [0.656, 0.77, 23.221], [3.267, 6.219, 16.973], [3.099, 4.268, 23.16], [9.718, 0.769, 21.694], [8.759, 1.662, 15.606], [5.908, 7.773, 23.222], [5.581, 2.518, 21.404], [0.541, 6.252, 16.549], [8.405, 7.367, 17.336], [0.467, 9.414, 17.102], [4.944, 2.056, 15.848], [3.057, 6.021, 21.206], [2.058, 0.338, 18.717], [5.583, 6.021, 21.407], [4.466, 0.768, 21.694], [0.658, 4.272, 23.219], [5.826, 6.486, 16.743], [8.306, 9.519, 21.21], [7.054, 9.519, 22.794], [9.717, 4.27, 21.694], [8.349, 7.769, 23.167], [4.747, 5.854, 15.241], [0.658, 7.766, 23.22], [1.822, 7.793, 16.633], [9.948, 2.732, 18.608], [3.061, 2.022, 16.969], [1.447, 3.169, 18.58], [9.716, 4.356, 19.573], [9.657, 3.508, 16.723], [8.305, 6.019, 21.211], [0.333, 6.018, 21.4], [5.906, 4.269, 23.218], [6.766, 5.921, 19.036], [3.445, 0.902, 14.887], [4.47, 4.269, 21.69], [5.905, 0.768, 23.22], [3.052, 2.515, 21.207], [3.097, 0.771, 23.17], [4.052, 4.311, 19.358], [8.303, 2.523, 21.21], [1.899, 8.109, 18.827], [5.585, 9.52, 21.401], [5.782, 8.009, 14.513], [7.096, 8.78, 16.212], [4.368, 3.95, 15.377], [0.454, 1.319, 15.454], [1.414, 3.848, 13.763], [9.964, 9.294, 13.734], [1.966, 1.677, 12.893], [8.245, 1.576, 17.66], [5.356, 2.467, 17.839], [7.459, 3.729, 12.982], [6.426, 5.625, 14.016], [1.735, 3.962, 16.091], [3.421, 9.247, 16.986], [1.351, 5.666, 19.239], [3.872, 9.23, 13.813], [9.03, 5.664, 16.088], [7.614, 9.71, 12.203]]}, "run_times": ["melt and quench of 2 cells with the learned potential PET-MAD, 64 runs (161 atoms): 2,506 to 7,075 s each on 4 vCPUs (AMD EPYC, Intel Xeon).", "r²SCAN relaxation, 128 runs (161 atoms): 135 to 1,122 s each on 16 vCPUs (AMD EPYC, Intel Xeon).", "HSE06 single point, 4 runs (161 atoms): 545 to 1,214 s each on 16 vCPUs (AMD EPYC, Intel Xeon)."]}